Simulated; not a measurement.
{"formula": "Na2HfSi2O7", "space_group": "P-1", "property": "point defect", "of": {"defect": "Hf on Na's site", "site": ["Na", "2i", 0.2604, 0.1539, 0.5072]}, "method": {"name": "r²SCAN supercell at one k-point, searched from several starting structures in PBEsol, relaxed in VASP, given its energies by single points in our DFT code, corrected for its size, and set against HSE06's band edges", "program": "VASP 6.6.1 for the supercells' structures, with our DFT code for their energies, our DFT code for the band edges and the permittivity, and pydefect 0.10.1 for the correction", "known_error": "This sort of defect wasn't checked systematically, but donors' levels deeper than 0.1 eV were 0.4 eV from measured ones on average, and anion vacancies' 0.6 eV; formation energies were 0.5 eV off for Schottky and Frenkel pairs, nearly all in halides, and a like calculation of neutral oxygen vacancies was 0.8 eV off. All those tests but the oxygen vacancies' had VASP's energies for the supercells, and not our DFT code's. The cells weren't relaxed again in our DFT code, which would usually change the energies only slightly. A capture's relaxation and emission peak are more sensitive to that."}, "notes": ["Where Hf has a partly filled d or f shell, its levels are less sure, since r²SCAN misplaces such a shell.", "The remaining notes are on the crystal's structure and ground state.", "The gap in r²SCAN is typically 20 to 30% too narrow, by our tests."], "caution": "Some of these results are doubtful; see the notes after them.", "values": {"host_band_gap_eV": 6.48, "stable_charges": [3, 2, 1, 0, -2], "further_charges_may_be_stable": true, "transition_levels": [{"charges": "+3/+2", "above_valence_band_eV": 4.28, "below_conduction_band_eV": 2.2}, {"charges": "+2/+1", "above_valence_band_eV": 4.99, "below_conduction_band_eV": 1.49}, {"charges": "+1/0", "above_valence_band_eV": 5.5, "below_conduction_band_eV": 0.97}, {"charges": "0/-2", "above_valence_band_eV": 5.93, "below_conduction_band_eV": 0.55}], "formation_energy_with_fermi_level_at_valence_band_top_eV": {"+3": -9.04, "+2": -4.76, "+1": 0.23, "0": 5.73, "-1": 11.75, "-2": 17.59, "-3": 24.27}, "formation_energy_with_fermi_level_in_mid_gap_eV": 0.68, "growth_for_these_energies": {"favours_the_defect": "most", "chemical_potentials_from_elements_at_0_K_eV": {"Hf": -2.1, "Na": -0.84}, "in_equilibrium_with": ["elemental Si", "solid HfO₂ from the Materials Project", "solid HfSiO₄ from the Materials Project"]}, "opposite_growth": {"chemical_potentials_from_elements_at_0_K_eV": {"Hf": -9.59, "Na": -2.5}, "in_equilibrium_with": ["O₂ gas at 1000 K and 1 bar", "solid Na₂Si₂O₅ from the Materials Project", "solid Na₂SiO₃ from the Materials Project"], "adds_to_formation_energy_eV": 5.83}, "unpaired_electrons": {"+3": 0, "+2": 1, "+1": 0, "0": 1, "-2": 1}, "capture_of_a_carrier": {"charge_before": 2, "captures": "hole", "zero_phonon_line_eV": 4.28, "relaxation_energy_eV": 1.12, "mean_phonon_energy_meV": 71, "huang_rhys_factor": 15.7, "classical_barrier_to_nonradiative_capture_eV": 2.22, "emission_peak_if_radiative_eV": 3.16, "emission_width_at_300_K_eV": 0.71}}, "structure": {"cell": {"a": 5.43, "b": 6.558, "c": 8.839, "alpha": 70.98, "beta": 87.72, "gamma": 86.04}, "sites": [["Na", "2i", 0.2399, 0.3875, 0.1057], ["Na", "2i", 0.2604, 0.1539, 0.5072], ["Hf", "2i", 0.2783, 0.7925, 0.2725], ["Si", "2i", 0.1867, 0.5606, 0.6643], ["Si", "2i", 0.2737, 0.8516, 0.8549], ["O", "2i", 0.0363, 0.0092, 0.7863], ["O", "2i", 0.0978, 0.5062, 0.326], ["O", "2i", 0.2196, 0.6139, 0.8348], ["O", "2i", 0.2167, 0.7804, 0.5138], ["O", "2i", 0.3218, 0.7849, 0.0438], ["O", "2i", 0.3879, 0.3713, 0.6627], ["O", "2i", 0.4738, 0.0701, 0.2463]], "relaxed_in": "r²SCAN", "starting_structure": "a calculated one from the Materials Cloud three-dimensional crystals database, as copied in the data set Massive Atomic Diversity"}, "ground_state": {"method": "r²SCAN", "program": "our DFT code", "energy_above_hull_meV_per_atom": 0, "magnetic_order": "none"}, "notes_on_the_results": {"notes": ["Charges from +3 to −3 were calculated, in a supercell of 96 atoms whose images lie 10.6 Å apart. There, at one mean-value k-point, away from Γ, VASP relaxed 34 defect structures with PBEsol, and then, with r²SCAN, the best at each charge that the defect held. A relaxation stops, often at its first step in the second functional, once it is predicted to gain under 4 meV more in the first or 8 meV in the second, and that gain is counted. One that runs out of steps may have up to 50 meV left. The size correction (after Kumagai and Oba) uses a static permittivity of 8.0 to 12.0 by axis. Of two sites it is on the one that is lowest at a charge of +3, by 1.55 eV in PBEsol. Its other charges were started only there, and on another site its levels may differ.", "Aligned by the mean electrostatic potential, HSE06's valence-band top lies 0.79 eV below r²SCAN's, and its conduction-band bottom 0.27 eV above r²SCAN's, whose gap is 5.41 eV with the supercell's settings. These values leave out spin–orbit coupling, which hardly changes the ground state's gap. Unless it is said below, a deep level stays put while those edges move, so its depth changes by that edge's shift.", "The formation energies and levels are from single points in our DFT code with r²SCAN, at the same k-point, on the structures that VASP relaxed: the perfect cell's and the defect's at charges of +3, +2, +1, 0, −1, −2 and −3. The elements' energies are our DFT code's too, as the chemical potentials are. The structures, the spins, the orbitals that decide which states count and the relaxation that follows a capture are VASP's. So are r²SCAN's own gap and band edges above, and the energy by which the perfect crystal traps a carrier, which therefore compares only roughly with the energies here.", "The level (0/−2) takes more than one electron at once, but there the charge −1 lies 0.09 eV higher, so near that a negative U isn't shown.", "At a charge of +3, it has 8 O at 2.13 to 2.53 Å, where Na had 8 O at 2.43 to 2.89 Å. At a charge of +2, with one unpaired electron and 90% of the atoms' spin on one Hf, it has 8 O at 2.18 to 2.69 Å, where Na had 8 O at 2.43 to 2.89 Å. At a charge of +1, it has 5 O at 2.02 to 2.38 Å, where Na had 8 O at 2.43 to 2.89 Å (of which 3 O are now 2.70 to 3.44 Å away), and lies 0.7 Å off the site, and one O atom has moved 0.8 Å away from the defect's site. At a charge of 0, with one unpaired electron and 74% of the atoms' spin on one Hf, it has 5 O at 2.07 to 2.42 Å, where Na had 8 O at 2.43 to 2.89 Å (of which 3 O are now 2.88 to 3.64 Å away), and lies 0.8 Å off the site, and one O atom has moved 0.8 Å away from the defect's site. At a charge of −2, with one unpaired electron and 82% of the atoms' spin on two Hf, it has 4 O at 2.00 to 2.48 Å, where Na had 8 O at 2.43 to 2.89 Å (of which 4 O are now 3.10 to 3.56 Å away), and lies 0.8 Å off the site, and one O atom has moved 2.0 Å off its site.", "At a charge of −3 it or the atoms near it can rearrange, but the best such structure that was found misses being stable by 0.21 eV where it comes nearest: it has 5 O at 2.05 to 2.57 Å, where Na had 8 O at 2.43 to 2.89 Å (of which 3 O are now 3.11 to 3.51 Å away), and lies 0.7 Å off the site, and one O atom has moved 2.0 Å off its site.", "At a charge of +2 the defect can capture a hole from the valence-band top, which frees 4.28 eV. The atoms then move, by 2.4 amu^½ Å in mass-weighted distance, and give 1.12 eV to phonons, so the emission peaks at 3.16 eV. Of that relaxation, 0.44 eV is the correction for the cell's size, mostly for the ions' polarisation beyond it. The motion and its forces are only those within the cell. By the forces that set off that motion, the phonons' mean energy is 71 meV, and so the Huang–Rhys factor is 16. That makes the band 0.67 eV wide at half its height in the cold, and 0.71 eV at 300 K. The two states' parabolas cross 2.2 eV up, which is the classical barrier to capture without light. Any error in HSE06's gap passes into these energies. Stiff modes rule the phonons' mean energy, so the Huang–Rhys factor is a lower bound. This isn't the light of a transition within Hf's own d or f shells, which wasn't calculated. The hole is taken from its band's edge, though by this method it first traps itself in this crystal, by 1.02 eV, which would lower the zero-phonon line by as much. In our tests in GaN, this method's emission peaks were 0.15 to 0.9 eV too low.", "O₂ is taken as no richer than at 1000 K and 1 bar, and all else is at 0 K. With the Fermi level less than 3.01 eV above the valence-band top its energy is below zero, so it would form until it had pushed the Fermi level back.", "The size correction reaches 1.8 eV, so the energy at a charge of +3 is less sure. Each charge's spin was chosen at a k-point that splits degenerate levels, and in PBEsol unless another came close there, so a higher one may be the true one. Only the nearest neighbours are listed, so longer bonds may be left out. HSE06 often makes so wide a gap too narrow, by a few tenths of an eV or, in the widest, by over 2 eV, so levels may lie further from one edge or both than is given, and one just inside the true gap may be missed. The edges' error also passes into the formation energies of charged states, and of those with a shallow or localised carrier."]}, "run_times": {"this_property": ["Our DFT code, r²SCAN single point (24 atoms, 45 k-points): 7 s on 16 vCPUs (AMD EPYC).", "Our DFT code, HSE06 single point (24 atoms, 18 k-points): 53 s on 16 vCPUs (AMD EPYC).", "Our DFT code, r²SCAN single point with band energies (24 atoms, 72 k-points, bands at 4 k-points): 9 s on 16 vCPUs (AMD EPYC).", "Our DFT code, r²SCAN DFPT Γ-point phonons, permittivity and Born charges with their ground state (24 atoms, 45 k-points, further k-points of its own for the field's response): 70 s on 16 vCPUs (AMD EPYC).", "pydefect, finite-size charge corrections, 41 runs: 2 to 3 s each on 4 vCPUs, summing to 91 s.", "Our DFT code, r²SCAN single point, 8 runs (96 atoms, 1 k-point): from 15 s to 2.9 min (spin-polarised, charged cell) on 4 vCPUs (Intel Xeon), summing to 14 min.", "Its runs, timed or not, include those on the perfect crystal, and any on an element, but not those behind its hull of competing phases."]}}